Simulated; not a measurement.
{"formula": "Zr2GeSb", "space_group": "R-3m", "property": "Bader charges", "method": {"name": "r²SCAN, with Bader's analysis of the density", "program": "our DFT code", "known_error": "In our tests on over 100 crystals, our DFT code's and VASP's mean charges of an element differed by 0.01 e in the median, and by about 0.3 e at most, in perchlorates, where our DFT code's match a calculation with all the electrons."}, "notes": ["A Bader charge is not an oxidation state: in a salt it's usually smaller, and in an alloy it also counts how the atoms share the space.", "Our own script averages the atoms' charges, and gives any maximum of the density on a bond between two like atoms of a non-metal or metalloid to those atoms.", "Electrons between the atoms, as in an electride, count as an atom's unless the density has a maximum there.", "The values leave out spin–orbit coupling."], "values": {"mean_charges_e": {"Zr": 1.55, "Ge": -1.74, "Sb": -1.36}, "mean_basin_volumes_Å3": {"Zr": 15.6, "Ge": 26.9, "Sb": 32.6}}, "structure": {"cell": {"a": 3.958, "c": 20.057}, "sites": [["Zr", "6c", 0, 0, 0.2595], ["Ge", "3a", 0, 0, 0], ["Sb", "3b", 0, 0, 0.5]], "relaxed_in": "r²SCAN", "starting_structure": "a calculated one from the Alexandria database"}, "ground_state": {"method": "r²SCAN", "program": "our DFT code", "energy_above_hull_meV_per_atom": 35, "magnetic_order": "none"}, "run_times": {"this_property": ["Our DFT code, r²SCAN single point with Bader charges (4 atoms, 2,704 k-points): 22 s on 4 vCPUs (AMD EPYC)."]}}